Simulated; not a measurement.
{"formula": "NiInSb", "space_group": "F-43m", "property": "orbital make-up of the electronic states", "method": {"name": "r²SCAN, with Löwdin's projections of the states", "program": "our DFT code", "known_error": "In our tests on 61 crystals, our DFT code and VASP agreed within 0.05 eV on a centre and 1 point on a share nine times in ten, but another choice of orbitals often changes a share by 10 to 60% of itself, and typically moves a centre by 0.1 eV, or by 0.3 for an early metal's d and 0.7 for a metal's p."}, "notes": ["Our DFT code projects the states on free atoms' orbitals, made orthogonal by Löwdin's method, and our own script averages over energy, so counts and shares are approximate.", "A shell's centre is the mean energy of the middle 80% of its filled states, over all its element's atoms, and its marks are the means around their 10% and 90% points. Its count includes its share of the bonds, so a formally empty shell has one too.", "Energies are from the Fermi level, and states are counted down to −12 eV, or −17 for In 5s, In 5p, Sb 5s and Sb 5p. A shell may have gaps between its marks, so its centre is a mean and needn't be a level. Weight in a distant band can pull a mark far out, and the centre too.", "Densities of states are of both spins, and are converged to about 5%, except beside narrow peaks and in dips. Those at the Fermi level are averaged over about 0.1 eV, so beside a steep edge they take in its tail.", "The rest of the states lies in shells that aren't named, such as most elements' outer s, or in no orbital, as between the atoms. Most metals' empty p shells aren't projected on, so their neighbours' counts and shares take in part of that weight.", "These states are calculated without spin–orbit coupling, which would split In 5p and Sb 5p."], "structure": {"cell": {"a": 6.22}, "sites": [["Ni", "4a", 0, 0, 0], ["In", "4c", 0.25, 0.25, 0.25], ["Sb", "4d", 0.75, 0.75, 0.75]], "relaxed_in": "r²SCAN", "starting_structure": "a calculated one from the Open Quantum Materials Database"}, "values": {"filled_shells": {"Ni 3d": {"electrons_per_atom": 9.0, "centre_eV": -2.15, "lower_mark_eV": -3.5, "upper_mark_eV": -1.2}, "In 5s": {"electrons_per_atom": 1.3, "centre_eV": -6.06, "lower_mark_eV": -9.8, "upper_mark_eV": -1.9}, "In 5p": {"electrons_per_atom": 2.0, "centre_eV": null, "lower_mark_eV": null, "upper_mark_eV": -1.2}, "Sb 5s": {"electrons_per_atom": 1.6, "centre_eV": -9.93, "lower_mark_eV": -11.8, "upper_mark_eV": -4.2}, "Sb 5p": {"electrons_per_atom": 3.4, "centre_eV": -4.03, "lower_mark_eV": -7.1, "upper_mark_eV": -1.1}}, "states_at_the_fermi_level_per_eV_per_atom": 0.34, "mean_states_per_eV_per_atom_in_ranges_from_the_fermi_level": {"−1.5 to 0 eV": 0.54, "−0.3 to 0 eV": 0.34, "0 to 0.3 eV": 0.34, "0 to 1.5 eV": 0.42}, "shares_at_the_fermi_level_percent": {"Ni 3d": 42, "Sb 5p": 23, "In 5s": 14, "In 5p": 11, "Sb 5s": 6, "the rest": 5}, "states_at_the_fermi_level_per_eV_per_atom_of_its_element": {"Ni 3d": 0.43, "In 5s": 0.14, "In 5p": 0.11, "Sb 5s": 0.059, "Sb 5p": 0.23}}, "ground_state": {"method": "r²SCAN", "program": "our DFT code", "energy_above_hull_meV_per_atom": 63, "magnetic_order": "none"}, "notes_on_the_results": {"notes": ["Part of In 5p lies far down, among the s bands, which pull its lower mark down to −10.9 eV, and can pull its centre too, which comes out at −4.65 eV, so neither is given as a value.", "Within 1.5 eV of the Fermi level the density of states, per eV and atom and averaged over about 0.1 eV, is highest (1.27) at the lower end of that range. Within 1.5 eV of the Fermi level it is lowest (0.28) at the upper end of that range."]}, "run_times": {"this_property": ["Our DFT code, r²SCAN single point with density of states (3 atoms, 10×10×10 k-mesh, 18×18×18 k-mesh for the density of states): 14 s on 4 vCPUs (AMD EPYC)."]}}